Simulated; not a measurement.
{"material": "amorphous SiO₂/largely crystalline HfO₂ with an oxide layer of 50% Al and 50% Lu", "family": "dipole layers between amorphous silica and largely crystalline hafnia", "design": {"dopant": "Al", "codopant": "Lu", "share": 50}, "added_cations_1e14_per_cm2": {"Al": 3.63, "Lu": 3.63}, "method": "Learned potentials made this structure. NEP89 quenched the two films, and PET-MAD relaxed them, and then, with every mass set to 25 u, melted the middle of the stack at 5000 K, held it at 3200 K for 4.5 ps, cooled it to 1400 K in 9 ps and then to 100 K, and relaxed it. r²SCAN at 500 eV (PAW, Γ point, dipole correction) then relaxed it for up to 12 steps, towards 0.12 eV/Å. Atoms tagged 0 stayed where the potentials put them, and those tagged 2 moved as one body. The undoped stacks' and crystalline oxides' values were calculated beforehand in the DFT code, with the same PAW files. A threshold shift is the vacuum step of a blank, which is the same stack with a layer of HfO₂, less this stack's.", "check_against_measurements": "This method missed its check: for six elements, differences between mean shifts were 0.32 V off, where 0.25 was allowed and predicting no change gives 0.44. That supports a large change's direction, and not its size. The other quantities are unchecked. Measured with Al alone, in other stacks: +40 mV for each 10¹⁴/cm² (Suarez-Segovia et al., IEEE Electron Device Letters), and +0.12 V for 0.56 nm of its oxide (Zheng et al., IEEE Transactions on Electron Devices, 2022). No measured shift was compared for Lu.", "limits": "There is no silicon channel, gate metal or fixed charge, and the layer was put at the interface by hand. The potentials have no explicit long-range electrostatics. PET-MAD's energies favour large dipoles more than r²SCAN's do, so it probably exaggerates differences between layers. The slab's free faces can set its gap. The melt's height is fixed by an assumed volume for each oxide, which the added thickness mostly repeats.", "note": "This is one small glass. Its step scatters from glass to glass by 0.6 to 1.2 V, depending on the layer, so only the mean of many is a prediction. A state's shares are as the DFT code divides it among the atoms, and another division would give other shares.", "zero_of_the_shifts": "The blank only adds HfO₂ to HfO₂, which should shift nothing, yet its vacuum step lies 0.26 ± 0.05 V from that of the stack with no layer, for an unknown cause. So the zero of these shifts is unsure by about that much, and those from the blank were mostly more negative than the measured ones. This layer's mean shift is negative from the blank and positive from the stack with no layer, so the calculation doesn't show which way it moves a threshold.", "threshold_shift_of_all_cells_V": {"mean": -0.135, "standard_error": 0.084, "cells": 128, "mean_from_the_stack_with_no_layer": 0.13}, "r2SCAN": {"vacuum_step_hafnia_less_silica_eV": -1.516, "slab_gap_eV": 3.95, "highest_filled_state_shares": {"O": 0.93, "Si": 0.01, "Hf": 0.02, "Lu": 0.03, "Al": 0.01}, "lowest_empty_state_shares": {"O": 0.38, "Si": 0.0, "Hf": 0.61, "Lu": 0.0, "Al": 0.0}, "threshold_shift_V": -0.111, "largest_force_left_eV_per_angstrom": 0.107, "dopants": {"Al": {"effective_coordination_number": 4.2, "oxygen_bond_angstrom": 1.797, "share_of_its_oxygens_on_Si": 0.31, "share_of_its_oxygens_on_Hf": 0.69}, "Lu": {"effective_coordination_number": 5.13, "oxygen_bond_angstrom": 2.199, "share_of_its_oxygens_on_Si": 0.56, "share_of_its_oxygens_on_Hf": 0.5}}, "Si_O_Si_bridges": 41, "oxygens_on_one_Si": 14, "O_O_bonds": 0}, "structure_from_the_learned_potentials": {"cell_angstrom": [10.5, 10.5, 29.0], "elements": "O O O Si O Si Si Si O O O O O O Si O Si Si O O O O O O Si O Si O O Si Si Si O Si O O O Si Si O O O O O O O O Si O O O Si O Si O O O O O O Si O Si O Si O Si O Si O Si O O O O O O O Hf O O O O O O Hf Hf Hf O Hf O Hf O O Hf O O O O O O O O O O Hf O O Hf O O O O Hf O Hf Hf O O O O Hf O Hf O O Hf O O O Hf Hf O O Hf Hf Hf Hf O Hf Hf O O Hf O O Lu Lu O O Lu O O Al O Al O O O Al Al O O Lu", "tags": "10100011111111100111100011000101010111110011101110101110000000100111000011211211212212221111122212121121122211221111222221211221111121222221222111111111111111111111", "positions_angstrom": [[4.819, 6.781, 13.294], [4.009, 0.845, 5.89], [0.883, 2.348, 12.411], [4.506, 9.771, 6.005], [3.148, 3.468, 6.358], [2.521, 4.906, 6.954], [4.711, 5.927, 9.097], [8.541, 2.98, 9.29], [4.792, 0.658, 11.805], [7.666, 4.906, 13.179], [9.59, 0.422, 11.948], [2.35, 7.699, 15.128], [2.6, 7.238, 12.137], [9.004, 8.662, 12.995], [4.67, 2.228, 12.088], [4.399, 2.02, 8.25], [7.486, 9.611, 6.197], [5.344, 3.044, 9.228], [2.155, 4.474, 13.522], [3.39, 2.297, 13.046], [7.086, 9.943, 11.966], [7.993, 0.663, 6.055], [10.472, 0.589, 6.44], [8.596, 8.468, 5.782], [5.622, 9.911, 11.312], [4.343, 6.066, 10.669], [9.773, 7.464, 6.338], [3.448, 8.718, 5.294], [9.188, 4.302, 8.468], [1.973, 2.894, 13.538], [3.411, 1.947, 6.953], [5.408, 6.27, 14.704], [0.634, 7.739, 5.449], [9.814, 2.059, 12.09], [2.069, 1.305, 7.611], [1.745, 10.357, 15.209], [1.237, 9.158, 12.967], [8.637, 9.596, 11.729], [1.09, 7.81, 12.017], [6.931, 2.704, 9.459], [2.666, 6.396, 6.246], [0.243, 10.16, 8.835], [8.894, 8.938, 10.24], [0.214, 6.699, 12.827], [5.667, 6.694, 18.87], [9.349, 5.873, 6.265], [5.867, 10.048, 9.737], [5.187, 10.27, 15.208], [0.737, 8.029, 10.44], [8.902, 1.745, 8.334], [6.018, 2.788, 12.788], [9.834, 4.478, 6.979], [4.554, 2.98, 10.647], [6.614, 3.891, 13.793], [9.262, 2.814, 10.748], [1.863, 9.152, 7.134], [10.144, 7.732, 7.915], [6.03, 9.548, 5.424], [9.42, 3.087, 6.174], [0.948, 4.583, 7.128], [9.185, 1.55, 6.733], [3.348, 5.159, 8.311], [4.18, 7.134, 11.877], [7.209, 9.273, 7.759], [2.166, 7.961, 6.02], [7.179, 3.143, 15.212], [10.231, 8.678, 9.309], [4.7, 6.864, 16.072], [1.078, 0.036, 7.496], [4.611, 9.432, 7.603], [5.838, 8.989, 8.557], [5.655, 7.423, 8.946], [9.662, 1.03, 15.91], [0.025, 5.791, 18.125], [1.677, 4.332, 23.654], [8.258, 7.873, 20.122], [0.775, 7.814, 20.063], [4.116, 0.823, 23.703], [9.884, 1.139, 17.953], [9.072, 2.414, 13.469], [1.712, 2.586, 21.697], [5.16, 4.101, 17.042], [1.676, 0.832, 23.65], [6.929, 7.827, 23.654], [0.531, 0.86, 20.054], [5.554, 4.327, 22.18], [0.306, 4.329, 22.178], [8.222, 6.076, 23.278], [0.441, 4.292, 20.101], [7.049, 2.615, 19.49], [8.339, 4.341, 19.481], [1.517, 5.945, 19.543], [8.046, 6.844, 17.674], [4.119, 4.325, 23.704], [5.554, 0.825, 22.181], [9.367, 0.828, 23.706], [3.358, 1.747, 17.512], [1.714, 9.577, 21.696], [0.658, 2.845, 18.098], [9.37, 4.327, 23.704], [2.95, 6.318, 18.128], [1.257, 0.398, 17.735], [9.685, 2.58, 21.888], [9.27, 9.582, 18.234], [5.342, 4.664, 14.487], [8.22, 9.575, 23.279], [9.69, 9.58, 21.89], [4.437, 2.575, 21.891], [7.739, 9.768, 19.721], [8.875, 3.03, 17.417], [6.964, 6.078, 21.695], [9.688, 6.078, 21.885], [3.492, 9.054, 18.821], [4.539, 5.046, 18.547], [6.321, 9.456, 18.467], [9.243, 3.039, 15.353], [8.219, 2.577, 23.281], [4.439, 9.574, 21.888], [6.965, 9.572, 21.697], [6.929, 4.329, 23.651], [1.678, 7.826, 23.648], [4.627, 0.357, 18.497], [1.715, 6.074, 21.692], [9.86, 7.742, 17.537], [1.288, 8.352, 17.668], [4.439, 6.075, 21.888], [0.303, 0.831, 22.181], [5.902, 0.884, 20.118], [3.148, 0.767, 19.884], [5.774, 4.238, 19.997], [1.676, 9.661, 19.431], [2.034, 2.4, 19.527], [9.37, 7.826, 23.7], [6.161, 1.829, 17.846], [0.306, 7.826, 22.176], [5.557, 7.825, 22.181], [2.97, 6.074, 23.276], [2.969, 2.577, 23.279], [4.119, 7.824, 23.704], [7.456, 6.184, 19.551], [2.97, 9.574, 23.278], [6.962, 2.576, 21.698], [6.926, 0.826, 23.651], [3.138, 8.006, 16.996], [4.79, 8.551, 11.462], [4.247, 9.636, 14.052], [10.149, 9.88, 14.522], [6.474, 8.066, 16.783], [5.636, 4.63, 8.812], [4.427, 9.654, 16.623], [1.245, 5.926, 14.503], [9.92, 4.941, 15.084], [1.529, 2.472, 15.085], [9.887, 4.118, 18.556], [6.902, 6.834, 14.971], [5.752, 2.63, 16.313], [9.774, 8.01, 15.58], [8.49, 1.2, 19.503], [2.956, 4.234, 19.563], [2.577, 9.218, 14.176], [2.09, 1.234, 16.314], [5.051, 1.373, 15.322], [6.664, 9.66, 15.368], [8.719, 6.577, 13.921]]}, "structure_after_r2SCAN": {"cell_angstrom": [10.5, 10.5, 29.0], "elements": "O O O Si O Si Si Si O O O O O O Si O Si Si O O O O O O Si O Si O O Si Si Si O Si O O O Si Si O O O O O O O O Si O O O Si O Si O O O O O O Si O Si O Si O Si O Si O Si O O O O O O O Hf O O O O O O Hf Hf Hf O Hf O Hf O O Hf O O O O O O O O O O Hf O O Hf O O O O Hf O Hf Hf O O O O Hf O Hf O O Hf O O O Hf Hf O O Hf Hf Hf Hf O Hf Hf O O Hf O O Lu Lu O O Lu O O Al O Al O O O Al Al O O Lu", "tags": "10100011111111100111100011000101010111110011101110101110000000100111000011211211212212221111122212121121122211221111222221211221111121222221222111111111111111111111", "positions_angstrom": [[4.737, 6.892, 13.176], [4.009, 0.845, 5.89], [0.832, 2.238, 12.301], [4.506, 9.771, 6.005], [3.148, 3.468, 6.358], [2.521, 4.906, 6.954], [4.719, 5.93, 9.062], [8.512, 2.991, 9.257], [4.645, 0.723, 11.628], [7.571, 4.939, 12.966], [9.423, 0.418, 11.98], [2.24, 7.762, 14.93], [2.497, 7.202, 11.984], [8.881, 8.608, 12.852], [4.596, 2.283, 11.968], [4.399, 2.02, 8.25], [7.486, 9.611, 6.197], [5.333, 3.084, 9.173], [1.955, 4.515, 13.285], [3.34, 2.403, 12.948], [6.925, 9.925, 11.959], [7.993, 0.663, 6.055], [10.472, 0.589, 6.44], [8.596, 8.468, 5.782], [5.484, 9.947, 11.24], [4.349, 6.048, 10.628], [9.773, 7.464, 6.338], [3.448, 8.718, 5.294], [9.188, 4.302, 8.468], [1.879, 2.929, 13.379], [3.411, 1.947, 6.953], [5.301, 6.264, 14.537], [0.634, 7.739, 5.449], [9.746, 2.047, 12.024], [2.069, 1.305, 7.611], [1.629, 10.432, 14.993], [1.126, 9.162, 12.801], [8.473, 9.6, 11.654], [0.992, 7.768, 11.936], [6.908, 2.72, 9.42], [2.666, 6.396, 6.246], [0.243, 10.16, 8.835], [8.782, 9.021, 10.149], [0.143, 6.684, 12.796], [5.517, 6.748, 18.623], [9.349, 5.873, 6.265], [5.879, 10.082, 9.698], [5.077, 10.297, 14.991], [0.58, 7.961, 10.386], [8.902, 1.745, 8.334], [5.991, 2.744, 12.646], [9.834, 4.478, 6.979], [4.507, 3.1, 10.568], [6.538, 3.918, 13.595], [9.23, 2.815, 10.699], [1.863, 9.152, 7.134], [10.144, 7.732, 7.915], [6.03, 9.548, 5.424], [9.42, 3.087, 6.174], [0.948, 4.583, 7.128], [9.185, 1.55, 6.733], [3.348, 5.159, 8.311], [4.078, 7.171, 11.756], [7.209, 9.273, 7.759], [2.166, 7.961, 6.02], [7.08, 3.215, 15.04], [10.148, 8.703, 9.276], [4.565, 6.847, 15.894], [1.078, 0.036, 7.496], [4.611, 9.432, 7.603], [5.838, 8.989, 8.557], [5.655, 7.423, 8.946], [9.557, 1.071, 15.733], [-0.091, 5.818, 17.875], [1.518, 4.383, 23.388], [8.114, 7.911, 19.894], [0.604, 7.847, 19.795], [3.957, 0.874, 23.438], [9.739, 1.162, 17.78], [9.01, 2.525, 13.36], [1.553, 2.636, 21.431], [5.044, 4.133, 16.799], [1.517, 0.883, 23.384], [6.769, 7.877, 23.389], [0.378, 0.917, 19.794], [5.394, 4.377, 21.915], [0.146, 4.379, 21.912], [8.062, 6.126, 23.012], [0.315, 4.32, 19.843], [6.941, 2.671, 19.206], [8.22, 4.418, 19.288], [1.386, 5.979, 19.29], [7.929, 6.878, 17.47], [3.959, 4.376, 23.439], [5.394, 0.875, 21.916], [9.207, 0.878, 23.44], [3.232, 1.809, 17.291], [1.555, 9.627, 21.43], [0.498, 2.904, 17.817], [9.21, 4.378, 23.438], [2.798, 6.35, 17.88], [1.138, 0.462, 17.526], [9.526, 2.63, 21.622], [9.154, 9.625, 18.038], [5.218, 4.674, 14.229], [8.061, 9.625, 23.014], [9.531, 9.631, 21.625], [4.278, 2.625, 21.625], [7.597, 9.807, 19.488], [8.649, 3.023, 17.312], [6.804, 6.128, 21.429], [9.529, 6.128, 21.619], [3.362, 9.104, 18.604], [4.401, 5.09, 18.281], [6.183, 9.5, 18.24], [9.125, 3.076, 15.238], [8.06, 2.628, 23.015], [4.279, 9.624, 21.622], [6.805, 9.622, 21.431], [6.769, 4.38, 23.385], [1.519, 7.876, 23.382], [4.495, 0.413, 18.27], [1.555, 6.124, 21.426], [9.74, 7.782, 17.36], [1.169, 8.41, 17.433], [4.279, 6.125, 21.622], [0.143, 0.881, 21.915], [5.746, 0.955, 19.863], [2.999, 0.82, 19.654], [5.644, 4.292, 19.723], [1.546, 9.709, 19.193], [1.895, 2.445, 19.251], [9.211, 7.876, 23.435], [6.041, 1.843, 17.595], [0.146, 7.877, 21.91], [5.397, 7.875, 21.915], [2.81, 6.125, 23.011], [2.809, 2.627, 23.014], [3.959, 7.875, 23.439], [7.3, 6.226, 19.32], [2.81, 9.624, 23.013], [6.803, 2.626, 21.432], [6.766, 0.876, 23.385], [3.02, 8.055, 16.789], [4.6, 8.61, 11.292], [4.133, 9.693, 13.824], [10.04, 9.901, 14.334], [6.34, 8.07, 16.594], [5.656, 4.656, 8.719], [4.287, 9.702, 16.391], [1.165, 5.898, 14.468], [9.797, 4.97, 14.993], [1.441, 2.567, 14.937], [9.741, 4.165, 18.338], [6.797, 6.789, 14.842], [5.642, 2.662, 16.083], [9.653, 8.035, 15.416], [8.341, 1.227, 19.327], [2.824, 4.273, 19.305], [2.468, 9.28, 13.986], [1.957, 1.29, 16.111], [4.985, 1.398, 15.091], [6.531, 9.646, 15.172], [8.628, 6.575, 13.789]]}, "run_times": ["melt and quench of 2 cells with the learned potential PET-MAD, 64 runs (164 atoms): 1,995 to 9,779 s each on 4 vCPUs (AMD EPYC, Intel Xeon).", "r²SCAN relaxation, 128 runs (164 atoms): 112 to 1,323 s each on 16 vCPUs (AMD EPYC, Intel Xeon).", "HSE06 single point, 4 runs (164 atoms): 465 to 847 s each on 16 vCPUs (AMD EPYC, Intel Xeon)."]}